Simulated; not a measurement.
{"title": "HF turning OH into H₂O, on amorphous Ta₂O₅ with 4.7 OH per nm²", "sort": "an anion's removal by an acid", "process": "chemical etching, by neutral molecules or atoms in a vacuum, with no ions, light or solvent", "equation": "*Ta + *OH + HF(g) → *Ta–F + H₂O(g)", "notation": "A star marks an atom that is bound to the rest of the solid, a dot a dangling bond, and (g) one molecule or atom in the gas.", "surface": "amorphous Ta₂O₅ with 4.7 OH per nm².", "molecules": ["HF, hydrogen fluoride"], "series": [{"series": "A molecule parts over two of the surface's atoms (the proton's relay: none; the surface: amorphous Ta₂O₅ with 4.7 OH per nm²; the atoms to which its halves are drawn: Ta and OH)", "what_changes": "the etchant", "here": "HF"}, {"series": "A molecule parts over two of the surface's atoms (the etchant: HF; the surface: amorphous Ta₂O₅ with 4.7 OH per nm²; the atoms to which its halves are drawn: Ta and OH)", "what_changes": "the proton's relay", "here": "none"}, {"series": "A molecule parts over two of the surface's atoms (the etchant: HF; the proton's relay: none; the atoms to which its halves are drawn: a cation and OH)", "what_changes": "the surface and its site", "here": "amorphous Ta₂O₅ with 4.7 OH per nm²; Ta and OH"}], "method": {"slab": "The slab was cut from a glass that the learned potential PET-MAD-S 1.6 quenched from the melt, and that r²SCAN+rVV10 relaxed to zero stress. Its lower part is held, and carries three split water molecules. That potential placed the water, and annealed the slab, and r²SCAN+rVV10 then chose among several forms. For this record DFT relaxed all but the 49 held atoms of the slab's 102 (Ta₂₄H₁₂O₆₆), in a periodic cell of 11.13 by 11.42 Å at 92° (1.27 nm²) that is 27.5 Å high. The cell's sides and the held atoms' places were set beforehand, with our DFT code, another plane-wave PAW code.", "dft": "Plane-wave PAW DFT in VASP 6.6.1, with a cutoff of 500 eV, the Γ point alone, Gaussian smearing of 0.01 eV and a dipole correction. Each gas is one molecule in a box, at the same cutoff. The PAW datasets are VASP's F_GW_new, H_GW, O_GW_new and Ta_sv_GW, whose projectors are applied in real space on slabs. Structures were converged on r²SCAN+rVV10's own forces, to 0.03 eV/Å unless a doubt says otherwise, by our optimiser, in which a learned potential only chooses the next point. Each energy is then a single point from a fresh start, with its total moment held at a whole number. Where a closed shell on a slab had orbitals that polarise easily, or a narrow gap, a start with opposed moments was tried too, and a triplet if that won, if the gap was narrow or, in r²SCAN+rVV10, if one atom had filled and empty levels close together. A molecule with a small gap was tried at other total moments. Other methods began from r²SCAN+rVV10's moments, and on a slab kept an open shell's total. The lowest state is given, and that search can miss a lower one. The values in HSE06-D3(BJ), rev-vdW-DF2 and RPBE are such single points on r²SCAN+rVV10's structures, and not those methods' own minima or saddles. RPBE has no dispersion term, so can put a state that dispersion binds, as it does a large adsorbed molecule, far too high. Short launches in RPBE start each run, seed its spins, and print the charges of r²SCAN+rVV10's orbitals, which they then hold still. Their energies and forces, of which VASP can warn, aren't used. HSE06's exact exchange is on VASP's coarser grid (PRECFOCK = Fast), which by an estimate puts about 1% of such cases off by 0.02 to 0.05 eV, or over 10% of a small value.", "search": "Paths were searched with the potential PET-MAD (PET-MAD-S 1.6, learned from r²SCAN without spin), with D3(BJ) added. From 10 choices of reacting atoms it relaxed 178 poses with the bonds half made, tried to climb from 26 of them to saddles, and drove the bonds from 16 other starts, and found 32 paths, repeats included. The choices were of these sorts: over two bonded atoms; over two atoms that aren't bonded. 8 of the lowest paths were then tried in DFT. The record gives one that runs downhill from the gas if there is one, and otherwise the lowest, preferring those without side reactions. Each saddle has a negative curvature in DFT, and was followed down on both sides. A lower path, or another reaction altogether, may exist. Any barrier between the gas and the path's start wasn't searched for in DFT. Beside those counts, a second search from 40 new starts, with another learned potential, offered DFT two further paths. The lowest product was also sought by a second search, from new starts. DFT also relaxed an adsorbed form that an earlier search had met on this surface, for this step or another. That gave the adsorbed complex.", "zero_point_terms": "They are harmonic, from the vibrations of 18 atoms at and around the reacting bonds, with all the others held. DFT's are from central differences of 0.03 Å, which soften the turning of an X–H, so that a free H₂'s or HF's reads up to about 200i cm⁻¹. "}, "known_errors": ["This sort of step hasn't been checked against measurements. Where 17 saddles from the same search were set against experiments, mostly for small molecules on silicon and metals, r²SCAN+rVV10's energy from the gas was off by 0.38 eV on average (70% of their mean size), and too low in 16. These checks, and any counts of repeated searches, are from calculations in our DFT code, another code. The quickest 26 of 28 steps that were searched afresh in both codes had the same sort of outcome, though in one a search found only a part of the path. Their r²SCAN+rVV10 barriers and other energies differed by a mean 0.018 eV (under 2%), and by at most 0.05 eV but for two reaction energies (0.13 and 0.28 eV), whose searches probably found different products. The other 2 weren't compared.", "In a random 44 steps with a whole barrier, a harder search from another seed moved that by a mean 0.04 eV (3%), and lowered no highest saddle by over 0.05 eV, but in two it found only a barrier 0.3 or 0.5 eV (5 or 48%) higher. Of eight with a partial or stray path, it lowered one by 1.05 eV (75% of those barriers' mean). Of 11 with no barrier, it gave a saddle in one. ", "Energies are electronic ones, extrapolated to no smearing, with no zero-point, thermal or entropy terms and no spin–orbit coupling. They hold for this slab and coverage, and the slab's size wasn't varied for this case."], "doubts": ["This is one patch of 1.3 nm² of one glass, whose sites differ from each other and from other patches'.", "Some of these results are doubtful; see the notes after them."], "reacting_bonds": {"mechanism_searched": "The molecule's F goes to Ta. Its H goes to OH, which leaves as H₂O.", "site_and_mechanism": "over two atoms that aren't bonded", "bonds_to_form": ["Ta83–F103", "O97–H104"], "bonds_to_break": ["F103–H104"], "bonds_free_to_break_or_stay": ["O97–Ta76"]}, "outcome": "One saddle was found on the path. The step's largest rise is from the adsorbed complex to the products apart.", "values": [{"quantity": "barrier, for a later part of the step", "definition": "The energy of the saddle less that of the adsorbed complex. The path itself starts 0.20 eV above the latter, and no barrier between those two was calculated.", "eV": {"r²SCAN+rVV10": 0.49, "HSE06-D3(BJ)": 0.57, "rev-vdW-DF2": 0.53, "RPBE": 0.74}, "agreement": "The slab's 3 methods with dispersion span 0.08 eV, or 16% of r²SCAN+rVV10's value.", "zero_point_term_to_add_eV": {"r²SCAN+rVV10": -0.03}}, {"quantity": "saddle's energy from the gas, for a later part of the step", "definition": "The energy of the saddle less that of the reactants apart. It's negative where the saddle lies below the gas's level.", "eV": {"r²SCAN+rVV10": -0.56, "HSE06-D3(BJ)": -0.38, "rev-vdW-DF2": -0.48, "RPBE": 0.04}, "agreement": "The slab's 3 methods with dispersion agree on the sign, and span 0.18 eV, or 32% of r²SCAN+rVV10's value. RPBE, without dispersion, has the opposite sign to r²SCAN+rVV10.", "zero_point_term_to_add_eV": {"r²SCAN+rVV10": 0.07}}, {"quantity": "reverse barrier, for a part of the step", "definition": "The energy of the saddle less that of the path's end.", "eV": {"r²SCAN+rVV10": 0.35, "HSE06-D3(BJ)": 0.31, "rev-vdW-DF2": 0.29, "RPBE": 0.24}, "agreement": "The slab's 3 methods with dispersion span 0.06 eV, or 17% of r²SCAN+rVV10's value.", "zero_point_term_to_add_eV": {"r²SCAN+rVV10": -0.13}}, {"quantity": "largest rise", "definition": "Each method's own largest rise from one state to a later one, between the reactants and the products, among the states that it calculated. In r²SCAN+rVV10 it's from the adsorbed complex to the products apart. In r²SCAN+rVV10 its surface after the step lies 0.98 eV above the lowest product found, so a better way to the gas may need up to that much less.", "eV": {"r²SCAN+rVV10": 1.46, "HSE06-D3(BJ)": 1.44, "rev-vdW-DF2": 1.39, "RPBE": 1.06}, "agreement": "The slab's 3 methods with dispersion span 0.07 eV, or 5% of r²SCAN+rVV10's value.", "zero_point_term_to_add_eV": {"r²SCAN+rVV10": -0.02}}, {"quantity": "adsorption energy", "definition": "The energy of the adsorbed complex less that of the reactants apart. It's negative where the gas binds, before it reacts. Only places near the reacting sites were searched.", "eV": {"r²SCAN+rVV10": -1.05, "HSE06-D3(BJ)": -0.95, "rev-vdW-DF2": -1.01, "RPBE": -0.7}, "agreement": "The slab's 3 methods with dispersion agree on the sign, and span 0.10 eV, or 10% of r²SCAN+rVV10's value. RPBE, without dispersion, has the same sign as r²SCAN+rVV10.", "zero_point_term_to_add_eV": {"r²SCAN+rVV10": 0.1}}, {"quantity": "reaction energy", "definition": "The energy of the products apart less that of the reactants apart. It's negative where the step releases energy. The surface after was relaxed from this path's end, and may not be in its lowest form.", "eV": {"r²SCAN+rVV10": 0.41, "HSE06-D3(BJ)": 0.49, "rev-vdW-DF2": 0.39, "RPBE": 0.37}, "agreement": "The slab's 3 methods with dispersion agree on the sign, and span 0.10 eV, or 24% of r²SCAN+rVV10's value. RPBE, without dispersion, has the same sign as r²SCAN+rVV10.", "zero_point_term_to_add_eV": {"r²SCAN+rVV10": 0.07}}, {"quantity": "reaction energy to the lowest product found", "definition": "The same equation's energy, to the lowest product of a separate search over sites and conformers, which a learned potential proposed and DFT relaxed. No path to that product was calculated. This case's series take this value. Its route or site: over two bonded atoms. In it Ta77 is bonded to O69, F103, O68, O67, O84 and O79; F103 is bonded to Ta77.", "eV": {"r²SCAN+rVV10": -0.57, "HSE06-D3(BJ)": -0.53, "rev-vdW-DF2": -0.53, "RPBE": -0.61}, "agreement": "The slab's 3 methods with dispersion agree on the sign, and span 0.04 eV, or 7% of r²SCAN+rVV10's value. RPBE, without dispersion, has the same sign as r²SCAN+rVV10."}, {"quantity": "reaction energy before anything leaves", "definition": "The energy of the path's end less that of the reactants apart.", "eV": {"r²SCAN+rVV10": -0.91, "HSE06-D3(BJ)": -0.69, "rev-vdW-DF2": -0.77, "RPBE": -0.2}, "agreement": "The slab's 3 methods with dispersion agree on the sign, and span 0.22 eV, or 24% of r²SCAN+rVV10's value. RPBE, without dispersion, has the same sign as r²SCAN+rVV10.", "zero_point_term_to_add_eV": {"r²SCAN+rVV10": 0.2}}, {"quantity": "desorption energy of what leaves", "definition": "The energy of the products apart less that of the path's end. It includes the surface's relaxation afterwards, and no barrier to it was searched for. In r²SCAN+rVV10 its surface after the step lies 0.98 eV above the lowest product found, so a better way to the gas may need up to that much less.", "eV": {"r²SCAN+rVV10": 1.32, "HSE06-D3(BJ)": 1.18, "rev-vdW-DF2": 1.16, "RPBE": 0.56}, "agreement": "The slab's 3 methods with dispersion agree on the sign, and span 0.16 eV, or 12% of r²SCAN+rVV10's value. RPBE, without dispersion, has the same sign as r²SCAN+rVV10.", "zero_point_term_to_add_eV": {"r²SCAN+rVV10": -0.12}}], "states": {"about": "All of these are r²SCAN+rVV10's, unless a key names another method. An atom's number is its place in the cell, and a bonded neighbour is any atom within about 1.3 times the sum of the covalent radii, which at a saddle can be a mere contact. Energies count from the surface before the step, with any arriving gas far away. An imaginary wavenumber is from DFT's curvature along a direction that the optimiser's model gave, so its size is roughly a lower limit. Stiff vibrations are the harmonic ones above 1300 cm⁻¹, of the atoms around the reacting bonds alone. A slab's gap and edges are those of the whole thin slab at its k-points, surface states and underside included, so they aren't the material's own. Where a molecule has no bound empty level, its LUMO is a state of its box. The dipole is the whole cell's, and is positive where its positive end is on top. Bader's charges are from VASP's smooth valence density, in basins that critic2 found, and in tests lay up to 0.23 e from those of our DFT code (about 6% of Si's, and 10% of H's). ", "in_order": [{"state": "the surface before the step", "is": "a minimum", "lengths_Å": {"O97–Ta76": 1.98}, "stiff_vibrations_per_cm": [3483, 3735, 3814], "bonded_neighbours_Å": {"Ta76": "O80 1.88, O58 1.93, O97 1.98, O81 2.01, O55 2.02, O65 2.14", "Ta83": "O70 1.90, O100 1.90, O80 1.90, O73 2.04, O84 2.09, O64 2.10", "O97": "H98 0.96, Ta76 1.98"}, "bader_charges_e": {"Ta76": 3.0, "Ta83": 2.99, "O97": -1.24}, "gap_eV": {"r²SCAN+rVV10": 3.73, "HSE06-D3(BJ)": 4.8}, "band_edges_from_the_vacuum_eV": {"r²SCAN+rVV10": {"highest_filled": -6.64, "lowest_empty": -2.91}, "HSE06-D3(BJ)": {"highest_filled": -7.42, "lowest_empty": -2.62}}, "dipole_e_Å": 0.36}, {"state": "the arriving gas", "is": "a molecule of HF", "lengths_Å": {"F103–H104": 0.92}, "stiff_vibrations_per_cm": [4055], "bonded_neighbours_Å": {"F103": "H104 0.92", "H104": "F103 0.92"}, "bader_charges_e": {"F103": -0.77, "H104": 0.77}, "homo_lumo_gap_eV": {"r²SCAN+rVV10": 9.72, "HSE06-D3(BJ)": 10.73}}, {"state": "the adsorbed complex", "is": "a minimum off the path, the lowest that was found with the gas whole, which may lie at another site", "energy_eV": -1.05, "lengths_Å": {"F103–H104": 1.0, "H104–O84": 1.42, "F103–H102": 1.89}, "stiff_vibrations_per_cm": [1615, 2478, 3024, 3583, 3802], "bonded_neighbours_Å": {"O84": "Ta83 1.96, Ta77 2.02", "H102": "O100 0.98", "F103": "H104 1.00", "H104": "F103 1.00"}, "bader_charges_e": {"O84": -1.25, "H102": 0.68, "F103": -0.81, "H104": 0.74, "sum over the atoms from the gas": -0.07}, "gap_eV": {"r²SCAN+rVV10": 3.78, "HSE06-D3(BJ)": 4.86}, "dipole_e_Å": 0.11, "other_bonds_since_the_reactants": "O100–H102 formed, and O84–H102 parted"}, {"state": "the path's start", "is": "a minimum", "energy_eV": -0.85, "lengths_Å": {"Ta83–F103": 3.57, "O97–H104": 1.44, "F103–H104": 1.0, "O97–Ta76": 2.03}, "other_bonds_since_the_reactants": "Ta62–O84 formed"}, {"state": "the saddle", "is": "a saddle", "energy_eV": -0.56, "lengths_Å": {"Ta83–F103": 2.62, "O97–H104": 1.2, "F103–H104": 1.12, "O97–Ta76": 2.08}, "angles_deg": {"H104–F103–Ta83": 109, "F103–H104–O97": 170, "Ta76–O97–H104": 113}, "stiff_vibrations_per_cm": [1378, 1539, 3654, 3701, 3838], "bonded_neighbours_Å": {"Ta76": "O58 1.87, O80 1.90, O81 1.98, O55 2.02, O97 2.08, O65 2.13", "Ta83": "O80 1.90, O70 1.92, O73 1.97, O100 1.98, O64 2.05, O84 2.33, F103 2.62", "O97": "H98 0.96, H104 1.20, Ta76 2.08", "F103": "H104 1.12, Ta83 2.62", "H104": "F103 1.12, O97 1.20"}, "bader_charges_e": {"Ta76": 3.0, "Ta83": 3.0, "O97": -1.29, "F103": -0.8, "H104": 0.71}, "gap_eV": {"r²SCAN+rVV10": 3.71, "HSE06-D3(BJ)": 4.78}, "dipole_e_Å": 0.13, "other_bonds_since_the_reactants": "Ta62–O84 formed"}, {"state": "the path's end", "is": "a minimum", "energy_eV": -0.91, "lengths_Å": {"Ta83–F103": 2.04, "O97–H104": 1.0, "F103–H104": 1.58, "O97–Ta76": 2.24}, "stiff_vibrations_per_cm": [1616, 3146, 3683, 3776, 3792], "bonded_neighbours_Å": {"Ta76": "O58 1.84, O80 1.85, O55 2.00, O81 2.00, O65 2.17, O97 2.24", "Ta83": "O70 1.90, O80 1.99, O100 2.02, O73 2.04, O64 2.06, O84 2.34, F103 2.04", "O97": "H98 0.96, H104 1.00, Ta76 2.24", "F103": "Ta83 2.04", "H104": "O97 1.00"}, "bader_charges_e": {"Ta76": 2.95, "Ta83": 3.04, "O97": -1.32, "F103": -0.74, "H104": 0.72}, "gap_eV": {"r²SCAN+rVV10": 3.7, "HSE06-D3(BJ)": 4.77}, "dipole_e_Å": 0.3, "other_bonds_since_the_reactants": "Ta62–O84 formed"}, {"state": "the surface after the step", "is": "a minimum", "lengths_Å": {"Ta83–F103": 1.93}, "stiff_vibrations_per_cm": [3688, 3772], "bonded_neighbours_Å": {"Ta76": "O58 1.80, O80 1.85, O81 1.97, O55 2.02, O65 2.10", "Ta83": "O70 1.91, O100 2.00, O80 2.00, O73 2.06, O64 2.07, O84 2.58, F103 1.93", "F103": "Ta83 1.93"}, "bader_charges_e": {"Ta76": 2.9, "Ta83": 3.04, "F103": -0.68}, "gap_eV": {"r²SCAN+rVV10": 3.69, "HSE06-D3(BJ)": 4.76}, "band_edges_from_the_vacuum_eV": {"r²SCAN+rVV10": {"highest_filled": -6.95, "lowest_empty": -3.27}, "HSE06-D3(BJ)": {"highest_filled": -7.75, "lowest_empty": -2.99}}, "dipole_e_Å": 0.14, "other_bonds_since_the_reactants": "Ta62–O84 formed, and Ta83–O84 parted"}, {"state": "the leaving gas", "is": "a molecule of H₂O", "lengths_Å": {"O97–H104": 0.96}, "stiff_vibrations_per_cm": [1637, 3782, 3885], "bonded_neighbours_Å": {"O97": "H104 0.96, H98 0.96", "H104": "O97 0.96"}, "bader_charges_e": {"O97": -1.24, "H104": 0.63}, "homo_lumo_gap_eV": {"r²SCAN+rVV10": 7.19, "HSE06-D3(BJ)": 7.95}}]}, "structures": {"about": "Positions in Å of the reacting groups and the atoms that hold them, with the vacuum along +z. The minima and saddles are r²SCAN+rVV10's. The slab is periodic in its plane, so two bonded atoms may be printed a cell apart.", "the path's start": "O55 2.91 4.64 12.95; O58 1.32 6.81 12.51; O64 5.63 7.11 15.26; O65 0.79 3.93 13.86; O70 3.01 10.10 14.98; O73 4.82 8.95 13.29; Ta76 1.73 5.83 14.09; O80 2.96 7.19 14.67; O81 0.13 6.60 14.96; Ta83 4.15 8.58 15.10; O84 6.07 9.67 15.42; O97 2.37 4.99 15.81; H98 2.06 4.11 16.05; O100 4.19 8.61 17.03; F103 3.69 6.04 17.58; H104 3.15 5.61 16.86", "the saddle": "O55 2.92 4.62 12.95; O58 1.27 6.77 12.40; O64 5.63 7.13 15.29; O65 0.80 3.93 13.85; O70 2.97 10.03 14.95; O73 4.78 8.92 13.34; Ta76 1.71 5.86 13.98; O80 2.96 7.20 14.46; O81 0.16 6.64 14.93; Ta83 4.14 8.52 15.15; O84 6.14 9.70 15.35; O97 2.39 5.09 15.79; H98 2.01 4.33 16.23; O100 4.40 9.03 17.04; F103 3.39 6.81 16.98; H104 2.90 5.92 16.49", "the path's end": "O55 2.94 4.59 12.97; O58 1.24 6.73 12.29; O64 5.58 7.09 15.33; O65 0.81 3.94 13.84; O70 2.99 10.05 15.03; O73 4.74 8.91 13.35; Ta76 1.74 5.91 13.86; O80 3.07 7.13 14.25; O81 0.20 6.68 14.89; Ta83 4.09 8.52 15.25; O84 6.11 9.70 15.34; O97 2.30 5.21 15.91; H98 1.59 4.78 16.40; O100 4.66 8.97 17.13; F103 2.82 7.62 16.56; H104 2.49 6.08 16.36"}, "notes_on_the_results": {"doubts": ["By the adsorbed complex, O84–H102 parted too. The equation doesn't show that, and the energies include it.", "By the path's start O100 has already moved by over 1 Å, with Ta62–O84 formed. No saddle was located for that, and one may lie higher."]}, "run_times": ["search for the step's paths with the learned potential PET-MAD and D3(BJ) (104 atoms): 5,322 s on 16 vCPUs (AMD EPYC).", "starts for a second search with the learned potential PET-MAD and D3(BJ) (104 atoms): 352 s on 8 vCPUs (AMD EPYC).", "searches for saddles and their ends with a learned potential, and not DFT (104 atoms): 147 s on one shared H100.", "single points on a second search's paths with the learned potential PET-MAD and D3(BJ) (104 atoms): 125 s on 4 vCPUs (Intel Xeon).", "r²SCAN+rVV10 relaxation in VASP, with the learned potential PET-MAD choosing the steps, 12 runs (101 to 104 atoms): 384 to 1,024 s each on 32 vCPUs (AMD EPYC).", "r²SCAN+rVV10 single point in VASP, after a rough start in RPBE, 15 runs (101 to 104 atoms): 278 to 592 s each on 32 vCPUs (AMD EPYC, Intel Xeon).", "r²SCAN+rVV10 relaxation of a molecule in VASP, with the learned potential PET-MAD choosing the steps, 2 runs (2 to 3 atoms): 112 to 137 s each on 8 vCPUs (AMD EPYC).", "r²SCAN+rVV10 single point of a molecule in VASP, after a rough start in RPBE, 2 runs (2 to 3 atoms): 87 to 94 s each on 8 vCPUs (AMD EPYC).", "r²SCAN+rVV10 search for saddles and their ends in VASP, with the learned potential PET-MAD choosing the steps (104 atoms): 10,620 s on 32 vCPUs (AMD EPYC).", "search for the lowest product with the learned potential PET-MAD and D3(BJ) (104 atoms): 260 s on 16 vCPUs (Intel Xeon).", "first guesses at the step's saddles with the learned potential PET-MAD and D3(BJ) (104 atoms): 375 s on 16 vCPUs (AMD EPYC).", "relaxations with a learned potential, and not DFT (101 atoms): 23 s on one shared H100.", "checks of the proposed structures with the learned potential PET-MAD and D3(BJ) (104 atoms): 67 s on 8 vCPUs (AMD EPYC).", "relaxations with the learned potential PET-MAD and D3(BJ) (101 atoms): 81 s on 8 vCPUs (AMD EPYC).", "rev-vdW-DF2 single point in VASP, after a rough start in RPBE, 6 runs (101 to 104 atoms): 223 to 580 s each on 16 vCPUs (AMD EPYC, Intel Xeon).", "RPBE single point in VASP, after a rough start in RPBE, 6 runs (101 to 104 atoms): 192 to 464 s each on 16 vCPUs (AMD EPYC).", "HSE06-D3(BJ) single point in VASP, after a rough start in RPBE, 6 runs (101 to 104 atoms): 728 to 2,691 s each on 32 vCPUs (AMD EPYC, Intel Xeon).", "rev-vdW-DF2 single point of a molecule in VASP, after a rough start in RPBE, 2 runs (2 to 3 atoms): 34 to 40 s each on 8 vCPUs (AMD EPYC).", "RPBE single point of a molecule in VASP, after a rough start in RPBE, 2 runs (2 to 3 atoms): 20 to 21 s each on 8 vCPUs (AMD EPYC).", "HSE06-D3(BJ) single point of a molecule in VASP, after a rough start in RPBE, 2 runs (2 to 3 atoms): 30 to 33 s each on 8 vCPUs (AMD EPYC).", "r²SCAN+rVV10 force constants by finite differences in VASP, 5 runs (101 to 104 atoms): 7,102 to 27,783 s each on 32 vCPUs (AMD EPYC, Intel Xeon).", "r²SCAN+rVV10 force constants by finite differences in VASP, 2 runs (2 to 3 atoms): 263 to 471 s each on 8 vCPUs (AMD EPYC)."]}